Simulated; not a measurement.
{"formula": "LaPd2F11", "space_group": "I4/mcm", "property": "band gap", "method": {"name": "HSE06, without phonons or spin–orbit coupling, but for the values that name the coupling", "program": "dft", "known_error": "We have no test on such crystals, and in our tests on nine compounds of Pd, Pt or Ir without moments, none an oxide, fluoride or chloride, HSE06 missed the measured gap by 0.3 eV on average, either way."}, "notes": ["If this gap lies between the filled and the empty d levels of Pd, excitations within that shell can absorb light far below it.", "Coordinates of k are in the reciprocal axes of the conventional cell."], "structure": {"cell": {"a": 8.854, "c": 10.562}, "sites": [["La", "4a", 0, 0, 0.25], ["Pd", "8h", 0.1615, 0.6615, 0], ["F", "4d", 0, 0.5, 0], ["F", "8h", 0.3082, 0.8082, 0], ["F", "32m", 0.0589, 0.2257, 0.3708]], "relaxed_in": "r²SCAN", "starting_structure": "a calculated one from the Alexandria database"}, "values": {"band_gap_eV": 3.5, "gap_type": "indirect, but nearly direct", "valence_top_at": "Γ", "conduction_bottom_at": "zone-boundary point k = (0, 0, 1)", "least_direct_gap_eV": 3.52, "least_direct_gap_at": "Γ", "band_gap_with_spin_orbit_eV": 3.49}, "ground_state": {"method": "r²SCAN", "program": "dft", "energy_above_hull_meV_per_atom": 29, "band_gap_eV": 1.74, "magnetic_order": "none"}, "notes_on_the_results": {"notes": ["The gap with spin–orbit coupling is HSE06's, less the 0.01 eV that the coupling takes from the gap in r²SCAN on this structure."]}, "run_times": {"this_property": ["HSE06 single point with band energies (28 atoms, 3×3×3 k-mesh, bands at 4 k-points): 36 s on 16 vCPUs (AMD EPYC).", "r²SCAN+SOC single point with band energies (28 atoms, 3×3×3 k-mesh, with a search for the band edges over many further k-points): 22 s on 16 vCPUs (AMD EPYC).", "Together these used 15 vCPU-minutes.", "Of these, the runs added for a study of the band edges with spin–orbit coupling (methods run: r²SCAN+SOC) used 5.9 vCPU-minutes.", "A calculation may also rest on runs that weren't added for it."]}}